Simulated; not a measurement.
{"material": "amorphous Y₀.₉Si₀.₁O₁.₅₅ on GaN", "family": "amorphous insulators on GaN and silicon carbide", "design": {"channel": "GaN", "host": "Y", "guest": "Si", "share": 0.1, "nitrogen": 0}, "what": "one periodic stack of amorphous Y₀.₉Si₀.₁O₁.₅₅ and GaN(0001), with two interfaces", "formula": "Ga120Y36H18N120O71Si4", "method": "Quenched from the melt with the learned potential PET-MAD, and partly relaxed in r²SCAN with the channel's inner planes held. The barriers use this stack's line-up, HSE06 edges for the channel, and dielectric-dependent PBE0 edges for the vibrating glass. The channel is two mirrored halves, whose backs are capped with hydrogen and face each other across a gap.", "check_against_measurements": {"summary": "Barriers for holes were compared with 18 photoemission values from three groups, mostly of simple oxides on GaN. A change of insulator within one group's values was 0.63 eV off, against 1.03 eV for predicting no change, but among the metal oxides alone it was hardly better than predicting no change. Barriers for electrons failed the same check (1.6 eV off, no better than no change), and oxynitrides, the interface's own dipole and the other properties are unchecked.", "properties": {"barrier for holes": {"bar": "missed, with an error in a change of 0.63 eV, where 0.5 was allowed and predicting no change gives 1.03", "least_change_taken_as_resolved": "0.65 eV"}}, "failed": {"barrier for electrons": "an error in a change of 1.63 eV, against a bar of 0.50 and 1.60 for predicting no change"}}, "known_limit": "Against 12 measured cases on GaN and SiC, ten of this method's conduction edges were within about 0.8 eV, as often high as low. MgO's was about 3 eV too low, and that of an oxide of Al and Ti 1.5 eV too high. So a change in the barrier for electrons between insulators was no better than predicting none.", "caveats": ["By our own rule, a cell is partly crystallised if its cations' strongest Bragg peak is over half a perfect crystal's. Glassy ones have 0.15 to 0.4 of it, and some lie between.", "The hybrid's gaps of these glasses can miss those of real films by about 2 eV either way. Silica's is 9.9 eV against a measured 8.9 (Afanas'ev and Stesmans, 2000), and MgO's barriers on GaN are 2.3 eV for holes and 0.1 for electrons, against a measured 1.2 and 2.8 (Supardan and colleagues, 2019)."], "quench_ps": 13.8, "partly_crystallised": false, "strongest_bragg_peak_of_the_cations": 0.482, "barriers_ev": {"electrons": 1.46, "holes": 1.408}, "r2scan_gap_at_one_k_point_ev": 2.256, "largest_force_left_ev_angstrom": 0.049, "structure_from_learned_potential": {"lattice_angstrom": [[9.567, 5.524, 0.0], [-9.567, 5.524, 0.0], [0.0, 0.0, 45.538]], "sites_fractional": [["Ga", 0.9961, 0.5008, 0.6162], ["Ga", 0.1623, 0.8366, 0.6165], ["Ga", 0.9993, 0.0043, 0.6171], ["Ga", 0.1647, 0.3378, 0.6165], ["Ga", 0.3287, 0.6738, 0.6174], ["Ga", 0.3353, 0.169, 0.6178], ["Ga", 0.4968, 0.4993, 0.6125], ["Ga", 0.6621, 0.8333, 0.6132], ["Ga", 0.5021, 0.0031, 0.6176], ["Ga", 0.6693, 0.3351, 0.6175], ["Ga", 0.8279, 0.6684, 0.6163], ["Ga", 0.8342, 0.1691, 0.6146], ["N", 0.1622, 0.6697, 0.6021], ["N", 0.3335, 0.0019, 0.6032], ["N", 0.1688, 0.171, 0.603], ["N", 0.3309, 0.5054, 0.6024], ["N", 0.4963, 0.8356, 0.6018], ["N", 0.4995, 0.3329, 0.6021], ["N", 0.6641, 0.6673, 0.6006], ["N", 0.8315, 0.9995, 0.6016], ["N", 0.6661, 0.1678, 0.6019], ["N", 0.8314, 0.5046, 0.6023], ["N", 0.995, 0.8348, 0.6027], ["N", 0.9998, 0.3362, 0.6014], ["Ga", 0.1661, 0.667, 0.5595], ["Ga", 0.3336, 0.0003, 0.5599], ["Ga", 0.1675, 0.1674, 0.5598], ["Ga", 0.3322, 0.5009, 0.5592], ["Ga", 0.4986, 0.8336, 0.5591], ["Ga", 0.5, 0.3321, 0.5592], ["Ga", 0.6672, 0.6669, 0.5582], ["Ga", 0.8338, 0.0002, 0.5589], ["Ga", 0.6662, 0.1666, 0.5593], ["Ga", 0.833, 0.5005, 0.5595], ["Ga", 0.9994, 0.8334, 0.5595], ["Ga", 0.0003, 0.334, 0.5589], ["N", 0.0, 0.5, 0.545], ["N", 0.1667, 0.8333, 0.545], ["N", 0.0, 0.0, 0.545], ["N", 0.1667, 0.3333, 0.545], ["N", 0.3333, 0.6667, 0.545], ["N", 0.3333, 0.1667, 0.545], ["N", 0.5, 0.5, 0.545], ["N", 0.6667, 0.8333, 0.545], ["N", 0.5, 0.0, 0.545], ["N", 0.6667, 0.3333, 0.545], ["N", 0.8333, 0.6667, 0.545], ["N", 0.8333, 0.1667, 0.545], ["Ga", 0.0, 0.5, 0.5021], ["Ga", 0.1667, 0.8333, 0.5021], ["Ga", 0.0, 0.0, 0.5021], ["Ga", 0.1667, 0.3333, 0.5021], ["Ga", 0.3333, 0.6667, 0.5021], ["Ga", 0.3333, 0.1667, 0.5021], ["Ga", 0.5, 0.5, 0.5021], ["Ga", 0.6667, 0.8333, 0.5021], ["Ga", 0.5, 0.0, 0.5021], ["Ga", 0.6667, 0.3333, 0.5021], ["Ga", 0.8333, 0.6667, 0.5021], ["Ga", 0.8333, 0.1667, 0.5021], ["N", 0.1667, 0.6667, 0.488], ["N", 0.3333, 1.0, 0.488], ["N", 0.1667, 0.1667, 0.488], ["N", 0.3333, 0.5, 0.488], ["N", 0.5, 0.8333, 0.488], ["N", 0.5, 0.3333, 0.488], ["N", 0.6667, 0.6667, 0.488], ["N", 0.8333, 1.0, 0.488], ["N", 0.6667, 0.1667, 0.488], ["N", 0.8333, 0.5, 0.488], ["N", 0.0, 0.8333, 0.488], ["N", 1.0, 0.3333, 0.488], ["Ga", 0.1667, 0.6667, 0.445], ["Ga", 0.3333, 1.0, 0.445], ["Ga", 0.1667, 0.1667, 0.445], ["Ga", 0.3333, 0.5, 0.445], ["Ga", 0.5, 0.8333, 0.445], ["Ga", 0.5, 0.3333, 0.445], ["Ga", 0.6667, 0.6667, 0.445], ["Ga", 0.8333, 1.0, 0.445], ["Ga", 0.6667, 0.1667, 0.445], ["Ga", 0.8333, 0.5, 0.445], ["Ga", 0.0, 0.8333, 0.445], ["Ga", 1.0, 0.3333, 0.445], ["N", 0.0, 0.5, 0.431], ["N", 0.1667, 0.8333, 0.431], ["N", 0.0, 0.0, 0.431], ["N", 0.1667, 0.3333, 0.431], ["N", 0.3333, 0.6667, 0.431], ["N", 0.3333, 0.1667, 0.431], ["N", 0.5, 0.5, 0.431], ["N", 0.6667, 0.8333, 0.431], ["N", 0.5, 0.0, 0.431], ["N", 0.6667, 0.3333, 0.431], ["N", 0.8333, 0.6667, 0.431], ["N", 0.8333, 0.1667, 0.431], ["Ga", 0.0, 0.5, 0.388], ["Ga", 0.1667, 0.8333, 0.388], ["Ga", 0.0, 0.0, 0.388], ["Ga", 0.1667, 0.3333, 0.388], ["Ga", 0.3333, 0.6667, 0.388], ["Ga", 0.3333, 0.1667, 0.388], ["Ga", 0.5, 0.5, 0.388], ["Ga", 0.6667, 0.8333, 0.388], ["Ga", 0.5, 0.0, 0.388], ["Ga", 0.6667, 0.3333, 0.388], ["Ga", 0.8333, 0.6667, 0.388], ["Ga", 0.8333, 0.1667, 0.388], ["N", 0.1667, 0.6667, 0.3739], ["N", 0.3333, 1.0, 0.3739], ["N", 0.1667, 0.1667, 0.3739], ["N", 0.3333, 0.5, 0.3739], ["N", 0.5, 0.8333, 0.3739], ["N", 0.5, 0.3333, 0.3739], ["N", 0.6667, 0.6667, 0.3739], ["N", 0.8333, 1.0, 0.3739], ["N", 0.6667, 0.1667, 0.3739], ["N", 0.8333, 0.5, 0.3739], ["N", 0.0, 0.8333, 0.3739], ["N", 1.0, 0.3333, 0.3739], ["H", 0.3333, 1.0, 0.3515], ["H", 0.1667, 0.1667, 0.3515], ["H", 0.3333, 0.5, 0.3515], ["H", 0.5, 0.8333, 0.3515], ["H", 0.6667, 0.6667, 0.3515], ["H", 0.6667, 0.1667, 0.3515], ["H", 0.8333, 0.5, 0.3515], ["H", 0.0, 0.8333, 0.3515], ["H", 1.0, 0.3333, 0.3515], ["Ga", 0.0036, 0.4956, 0.002], ["Ga", 0.1734, 0.8372, 0.0004], ["Ga", 0.0038, 0.999, 0.9993], ["Ga", 0.1752, 0.3377, 0.0033], ["Ga", 0.3377, 0.6662, 0.9992], ["Ga", 0.3339, 0.165, 0.9991], ["Ga", 0.5041, 0.5003, 0.0021], ["Ga", 0.6689, 0.8309, 0.9991], ["Ga", 0.5046, 0.9983, 0.0007], ["Ga", 0.6701, 0.3329, 0.0001], ["Ga", 0.8375, 0.6644, 0.0002], ["Ga", 0.8377, 0.163, 1.0], ["N", 0.1713, 0.6671, 0.0137], ["N", 0.3389, 0.0019, 0.0145], ["N", 0.1687, 0.1658, 0.0141], ["N", 0.3398, 0.5035, 0.0158], ["N", 0.5029, 0.8308, 0.014], ["N", 0.5019, 0.3315, 0.0138], ["N", 0.6717, 0.6662, 0.0141], ["N", 0.8362, 0.9965, 0.0139], ["N", 0.6725, 0.1674, 0.014], ["N", 0.836, 0.4983, 0.0145], ["N", 0.0029, 0.833, 0.0139], ["N", 0.0039, 0.3296, 0.0151], ["Ga", 0.168, 0.6672, 0.0568], ["Ga", 0.3342, 0.0004, 0.057], ["Ga", 0.1668, 0.1658, 0.057], ["Ga", 0.3345, 0.5013, 0.0579], ["Ga", 0.5004, 0.8327, 0.0567], ["Ga", 0.5, 0.3325, 0.0569], ["Ga", 0.6677, 0.6673, 0.057], ["Ga", 0.8338, 0.9994, 0.0567], ["Ga", 0.6676, 0.1669, 0.0568], ["Ga", 0.8332, 0.4998, 0.0572], ["Ga", 0.0003, 0.8334, 0.0568], ["Ga", 0.9999, 0.3324, 0.0576], ["N", 0.0, 0.5, 0.0711], ["N", 0.1667, 0.8333, 0.0711], ["N", 0.0, 0.0, 0.0711], ["N", 0.1667, 0.3333, 0.0711], ["N", 0.3333, 0.6667, 0.0711], ["N", 0.3333, 0.1667, 0.0711], ["N", 0.5, 0.5, 0.0711], ["N", 0.6667, 0.8333, 0.0711], ["N", 0.5, 0.0, 0.0711], ["N", 0.6667, 0.3333, 0.0711], ["N", 0.8333, 0.6667, 0.0711], ["N", 0.8333, 0.1667, 0.0711], ["Ga", 0.0, 0.5, 0.1141], ["Ga", 0.1667, 0.8333, 0.1141], ["Ga", 0.0, 0.0, 0.1141], ["Ga", 0.1667, 0.3333, 0.1141], ["Ga", 0.3333, 0.6667, 0.1141], ["Ga", 0.3333, 0.1667, 0.1141], ["Ga", 0.5, 0.5, 0.1141], ["Ga", 0.6667, 0.8333, 0.1141], ["Ga", 0.5, 0.0, 0.1141], ["Ga", 0.6667, 0.3333, 0.1141], ["Ga", 0.8333, 0.6667, 0.1141], ["Ga", 0.8333, 0.1667, 0.1141], ["N", 0.1667, 0.6667, 0.1281], ["N", 0.3333, 1.0, 0.1281], ["N", 0.1667, 0.1667, 0.1281], ["N", 0.3333, 0.5, 0.1281], ["N", 0.5, 0.8333, 0.1281], ["N", 0.5, 0.3333, 0.1281], ["N", 0.6667, 0.6667, 0.1281], ["N", 0.8333, 1.0, 0.1281], ["N", 0.6667, 0.1667, 0.1281], ["N", 0.8333, 0.5, 0.1281], ["N", 0.0, 0.8333, 0.1281], ["N", 1.0, 0.3333, 0.1281], ["Ga", 0.1667, 0.6667, 0.1711], ["Ga", 0.3333, 1.0, 0.1711], ["Ga", 0.1667, 0.1667, 0.1711], ["Ga", 0.3333, 0.5, 0.1711], ["Ga", 0.5, 0.8333, 0.1711], ["Ga", 0.5, 0.3333, 0.1711], ["Ga", 0.6667, 0.6667, 0.1711], ["Ga", 0.8333, 1.0, 0.1711], ["Ga", 0.6667, 0.1667, 0.1711], ["Ga", 0.8333, 0.5, 0.1711], ["Ga", 0.0, 0.8333, 0.1711], ["Ga", 1.0, 0.3333, 0.1711], ["N", 0.0, 0.5, 0.1852], ["N", 0.1667, 0.8333, 0.1852], ["N", 0.0, 0.0, 0.1852], ["N", 0.1667, 0.3333, 0.1852], ["N", 0.3333, 0.6667, 0.1852], ["N", 0.3333, 0.1667, 0.1852], ["N", 0.5, 0.5, 0.1852], ["N", 0.6667, 0.8333, 0.1852], ["N", 0.5, 0.0, 0.1852], ["N", 0.6667, 0.3333, 0.1852], ["N", 0.8333, 0.6667, 0.1852], ["N", 0.8333, 0.1667, 0.1852], ["Ga", 0.0, 0.5, 0.2281], ["Ga", 0.1667, 0.8333, 0.2281], ["Ga", 0.0, 0.0, 0.2281], ["Ga", 0.1667, 0.3333, 0.2281], ["Ga", 0.3333, 0.6667, 0.2281], ["Ga", 0.3333, 0.1667, 0.2281], ["Ga", 0.5, 0.5, 0.2281], ["Ga", 0.6667, 0.8333, 0.2281], ["Ga", 0.5, 0.0, 0.2281], ["Ga", 0.6667, 0.3333, 0.2281], ["Ga", 0.8333, 0.6667, 0.2281], ["Ga", 0.8333, 0.1667, 0.2281], ["N", 0.1667, 0.6667, 0.2422], ["N", 0.3333, 1.0, 0.2422], ["N", 0.1667, 0.1667, 0.2422], ["N", 0.3333, 0.5, 0.2422], ["N", 0.5, 0.8333, 0.2422], ["N", 0.5, 0.3333, 0.2422], ["N", 0.6667, 0.6667, 0.2422], ["N", 0.8333, 1.0, 0.2422], ["N", 0.6667, 0.1667, 0.2422], ["N", 0.8333, 0.5, 0.2422], ["N", 0.0, 0.8333, 0.2422], ["N", 1.0, 0.3333, 0.2422], ["H", 0.3333, 1.0, 0.2646], ["H", 0.1667, 0.1667, 0.2646], ["H", 0.3333, 0.5, 0.2646], ["H", 0.5, 0.8333, 0.2646], ["H", 0.6667, 0.6667, 0.2646], ["H", 0.6667, 0.1667, 0.2646], ["H", 0.8333, 0.5, 0.2646], ["H", 0.0, 0.8333, 0.2646], ["H", 1.0, 0.3333, 0.2646], ["O", 0.3109, 0.6812, 0.6577], ["Y", 0.3409, 0.8505, 0.8687], ["O", 0.6397, 0.8057, 0.6547], ["Y", 0.1147, 0.6669, 0.6834], ["O", 0.1579, 0.5178, 0.7087], ["Y", 0.3396, 0.9858, 0.6838], ["O", 0.5618, 0.8061, 0.8206], ["O", 0.3623, 0.3662, 0.7079], ["O", 0.5151, 0.3111, 0.9011], ["O", 0.0101, 0.8061, 0.9075], ["O", 0.787, 0.9159, 0.711], ["O", 0.6518, 0.4247, 0.7299], ["Y", 0.6563, 0.8456, 0.7494], ["O", 0.2469, 0.9231, 0.8317], ["O", 0.0087, 0.0165, 0.6569], ["O", 0.8283, 0.2064, 0.8501], ["Y", 0.9534, 0.1098, 0.8687], ["Y", 0.6945, 0.0108, 0.6814], ["O", 0.5149, 0.0608, 0.8355], ["O", 0.789, 0.6835, 0.6581], ["O", 0.6657, 0.3343, 0.9589], ["Y", 0.2257, 0.6297, 0.7505], ["O", 0.2582, 0.6767, 0.7987], ["O", 0.8504, 0.4976, 0.9097], ["O", 0.8572, 0.1623, 0.9597], ["Y", 0.6441, 0.238, 0.8667], ["O", 0.6636, 0.1528, 0.9087], ["O", 0.7556, 0.1906, 0.7128], ["Y", 0.0434, 0.4182, 0.8582], ["O", 0.7205, 0.6702, 0.8969], ["O", 0.5091, 0.8255, 0.8874], ["O", 0.8403, 0.9412, 0.8387], ["O", 0.9879, 0.4925, 0.6563], ["Y", 0.3312, 0.5273, 0.6825], ["Y", 0.2281, 0.9756, 0.7513], ["Y", 0.9537, 0.3245, 0.687], ["O", 0.0163, 0.006, 0.9578], ["O", 0.3523, 0.4755, 0.9126], ["Y", 0.0944, 0.7071, 0.8134], ["O", 0.9961, 0.3098, 0.9016], ["Si", 0.6385, 0.6667, 0.6676], ["Y", 0.6231, 0.9456, 0.9271], ["O", 0.2622, 0.8166, 0.7234], ["O", 0.1658, 0.3115, 0.8463], ["O", 0.3245, 0.1542, 0.9589], ["O", 0.1709, 0.3518, 0.6574], ["Y", 0.1746, 0.1848, 0.685], ["O", 0.3825, 0.2049, 0.8402], ["Y", 0.8427, 0.8317, 0.9322], ["Y", 0.4051, 0.6047, 0.8042], ["Y", 0.8886, 0.6419, 0.8729], ["O", 0.1456, 0.0023, 0.7108], ["O", 0.8398, 0.6552, 0.9591], ["Y", 0.0319, 0.6579, 0.9381], ["O", 0.7439, 0.4053, 0.7853], ["O", 0.5115, 0.5187, 0.6539], ["O", 0.3478, 0.9829, 0.9025], ["Si", 0.3817, 0.0739, 0.8223], ["O", 0.0483, 0.795, 0.774], ["O", 0.1097, 0.0794, 0.7794], ["O", 0.4927, 0.5051, 0.9607], ["O", 0.8467, 0.1619, 0.6546], ["Y", 0.6357, 0.7635, 0.8624], ["O", 0.0376, 0.2182, 0.7134], ["O", 0.6765, 0.3373, 0.6567], ["O", 0.8271, 0.9893, 0.7774], ["O", 0.171, 0.8434, 0.9603], ["O", 0.5108, 0.9976, 0.6585], ["Y", 0.8529, 0.5981, 0.7477], ["O", 0.8252, 0.986, 0.9052], ["Y", 0.6276, 0.1933, 0.7482], ["O", 0.1491, 0.1501, 0.8989], ["O", 0.1519, 0.8457, 0.6571], ["Y", 0.2633, 0.2605, 0.8034], ["Y", 0.1813, 0.9969, 0.9255], ["O", 0.5875, 0.6436, 0.7017], ["Y", 0.6476, 0.4926, 0.9285], ["O", 0.8489, 0.2436, 0.7821], ["Si", 0.8908, 0.4027, 0.7886], ["Y", 0.0531, 0.2043, 0.9355], ["Y", 0.9177, 0.8773, 0.7969], ["Y", 0.6626, 0.5139, 0.8147], ["O", 0.6787, 0.8295, 0.9589], ["O", 0.7298, 0.6875, 0.7703], ["O", 0.4657, 0.4338, 0.7892], ["Y", 0.7009, 0.0323, 0.8101], ["O", 0.8806, 0.7003, 0.827], ["O", 0.4476, 0.1333, 0.7195], ["O", 0.2142, 0.3671, 0.9625], ["O", 0.5898, 0.995, 0.7665], ["O", 0.9532, 0.6849, 0.7084], ["Y", 0.3532, 0.3429, 0.8764], ["Si", 0.3523, 0.5046, 0.9472], ["Y", 0.502, 0.4925, 0.743], ["O", 0.9912, 0.5121, 0.7632], ["O", 0.5194, 0.0, 0.9609], ["Y", 0.9384, 0.8605, 0.6907], ["O", 0.4986, 0.543, 0.8454], ["O", 0.4401, 0.6523, 0.7553], ["Y", 0.4922, 0.15, 0.9352], ["O", 0.1195, 0.6535, 0.8651], ["O", 0.1911, 0.38, 0.7788], ["O", 0.3844, 0.1097, 0.7877], ["O", 0.9989, 0.4788, 0.9621], ["Y", 0.5395, 0.3318, 0.6874], ["O", 0.7217, 0.4439, 0.8528], ["Y", 0.0056, 0.1953, 0.7587], ["O", 0.3462, 0.6409, 0.9586], ["O", 0.3495, 0.1714, 0.6594], ["O", 0.9673, 0.4713, 0.8192], ["Y", 0.8416, 0.319, 0.9328]]}, "structure_after_r2scan": {"lattice_angstrom": [[9.567, 5.524, 0.0], [-9.567, 5.524, 0.0], [0.0, 0.0, 45.538]], "sites_fractional": [["Ga", 0.9949, 0.4995, 0.6161], ["Ga", 0.1603, 0.8342, 0.6163], ["Ga", 0.9979, 0.0027, 0.6169], ["Ga", 0.1636, 0.3366, 0.6163], ["Ga", 0.3276, 0.6729, 0.6176], ["Ga", 0.334, 0.1675, 0.6175], ["Ga", 0.4954, 0.4988, 0.6126], ["Ga", 0.661, 0.8326, 0.6134], ["Ga", 0.5007, 0.0022, 0.6173], ["Ga", 0.668, 0.3347, 0.6173], ["Ga", 0.8261, 0.6675, 0.6164], ["Ga", 0.8321, 0.1673, 0.6148], ["N", 0.1613, 0.6683, 0.6021], ["N", 0.3318, 0.0003, 0.6031], ["N", 0.1676, 0.1697, 0.603], ["N", 0.3298, 0.5048, 0.6023], ["N", 0.4954, 0.8347, 0.6019], ["N", 0.4982, 0.3325, 0.6021], ["N", 0.6628, 0.6668, 0.6006], ["N", 0.8304, 0.9985, 0.6016], ["N", 0.665, 0.1673, 0.6019], ["N", 0.8305, 0.5044, 0.6023], ["N", 0.9935, 0.8334, 0.6026], ["N", 0.9981, 0.3345, 0.6015], ["Ga", 0.166, 0.6669, 0.5595], ["Ga", 0.3335, 0.0002, 0.5599], ["Ga", 0.1673, 0.1673, 0.5598], ["Ga", 0.3321, 0.501, 0.5593], ["Ga", 0.4985, 0.8335, 0.5592], ["Ga", 0.4998, 0.3322, 0.5593], ["Ga", 0.6671, 0.6669, 0.5583], ["Ga", 0.8336, 0.0001, 0.559], ["Ga", 0.666, 0.1666, 0.5594], ["Ga", 0.8329, 0.5007, 0.5595], ["Ga", 0.999, 0.8331, 0.5596], ["Ga", 0.0, 0.3338, 0.559], ["N", 0.0, 0.5, 0.545], ["N", 0.1667, 0.8333, 0.545], ["N", 0.0, 0.0, 0.545], ["N", 0.1667, 0.3333, 0.545], ["N", 0.3333, 0.6667, 0.545], ["N", 0.3333, 0.1667, 0.545], ["N", 0.5, 0.5, 0.545], ["N", 0.6667, 0.8333, 0.545], ["N", 0.5, 0.0, 0.545], ["N", 0.6667, 0.3333, 0.545], ["N", 0.8333, 0.6667, 0.545], ["N", 0.8333, 0.1667, 0.545], ["Ga", 0.0, 0.5, 0.5021], ["Ga", 0.1667, 0.8333, 0.5021], ["Ga", 0.0, 0.0, 0.5021], ["Ga", 0.1667, 0.3333, 0.5021], ["Ga", 0.3333, 0.6667, 0.5021], ["Ga", 0.3333, 0.1667, 0.5021], ["Ga", 0.5, 0.5, 0.5021], ["Ga", 0.6667, 0.8333, 0.5021], ["Ga", 0.5, 0.0, 0.5021], ["Ga", 0.6667, 0.3333, 0.5021], ["Ga", 0.8333, 0.6667, 0.5021], ["Ga", 0.8333, 0.1667, 0.5021], ["N", 0.1667, 0.6667, 0.488], ["N", 0.3333, 1.0, 0.488], ["N", 0.1667, 0.1667, 0.488], ["N", 0.3333, 0.5, 0.488], ["N", 0.5, 0.8333, 0.488], ["N", 0.5, 0.3333, 0.488], ["N", 0.6667, 0.6667, 0.488], ["N", 0.8333, 1.0, 0.488], ["N", 0.6667, 0.1667, 0.488], ["N", 0.8333, 0.5, 0.488], ["N", 0.0, 0.8333, 0.488], ["N", 1.0, 0.3333, 0.488], ["Ga", 0.1667, 0.6667, 0.445], ["Ga", 0.3333, 1.0, 0.445], ["Ga", 0.1667, 0.1667, 0.445], ["Ga", 0.3333, 0.5, 0.445], ["Ga", 0.5, 0.8333, 0.445], ["Ga", 0.5, 0.3333, 0.445], ["Ga", 0.6667, 0.6667, 0.445], ["Ga", 0.8333, 1.0, 0.445], ["Ga", 0.6667, 0.1667, 0.445], ["Ga", 0.8333, 0.5, 0.445], ["Ga", 0.0, 0.8333, 0.445], ["Ga", 1.0, 0.3333, 0.445], ["N", 0.0, 0.5, 0.431], ["N", 0.1667, 0.8333, 0.431], ["N", 0.0, 0.0, 0.431], ["N", 0.1667, 0.3333, 0.431], ["N", 0.3333, 0.6667, 0.431], ["N", 0.3333, 0.1667, 0.431], ["N", 0.5, 0.5, 0.431], ["N", 0.6667, 0.8333, 0.431], ["N", 0.5, 0.0, 0.431], ["N", 0.6667, 0.3333, 0.431], ["N", 0.8333, 0.6667, 0.431], ["N", 0.8333, 0.1667, 0.431], ["Ga", 0.0, 0.5, 0.388], ["Ga", 0.1667, 0.8333, 0.388], ["Ga", 0.0, 0.0, 0.388], ["Ga", 0.1667, 0.3333, 0.388], ["Ga", 0.3333, 0.6667, 0.388], ["Ga", 0.3333, 0.1667, 0.388], ["Ga", 0.5, 0.5, 0.388], ["Ga", 0.6667, 0.8333, 0.388], ["Ga", 0.5, 0.0, 0.388], ["Ga", 0.6667, 0.3333, 0.388], ["Ga", 0.8333, 0.6667, 0.388], ["Ga", 0.8333, 0.1667, 0.388], ["N", 0.1667, 0.6667, 0.3739], ["N", 0.3333, 1.0, 0.3739], ["N", 0.1667, 0.1667, 0.3739], ["N", 0.3333, 0.5, 0.3739], ["N", 0.5, 0.8333, 0.3739], ["N", 0.5, 0.3333, 0.3739], ["N", 0.6667, 0.6667, 0.3739], ["N", 0.8333, 1.0, 0.3739], ["N", 0.6667, 0.1667, 0.3739], ["N", 0.8333, 0.5, 0.3739], ["N", 0.0, 0.8333, 0.3739], ["N", 1.0, 0.3333, 0.3739], ["H", 0.3333, 1.0, 0.3515], ["H", 0.1667, 0.1667, 0.3515], ["H", 0.3333, 0.5, 0.3515], ["H", 0.5, 0.8333, 0.3515], ["H", 0.6667, 0.6667, 0.3515], ["H", 0.6667, 0.1667, 0.3515], ["H", 0.8333, 0.5, 0.3515], ["H", 0.0, 0.8333, 0.3515], ["H", 1.0, 0.3333, 0.3515], ["Ga", 0.0024, 0.4945, 0.0014], ["Ga", 0.1719, 0.8354, 0.9996], ["Ga", 0.0018, 0.9978, 0.9983], ["Ga", 0.1746, 0.339, 0.0045], ["Ga", 0.3388, 0.6671, 0.9988], ["Ga", 0.3313, 0.1642, 0.9985], ["Ga", 0.5038, 0.5, 0.0019], ["Ga", 0.6679, 0.8314, 0.9989], ["Ga", 0.5037, 0.9979, 0.0008], ["Ga", 0.6691, 0.3313, 0.9999], ["Ga", 0.8353, 0.6635, 0.9997], ["Ga", 0.8407, 0.1635, 1.0], ["N", 0.1713, 0.6661, 0.0131], ["N", 0.337, 0.0013, 0.014], ["N", 0.1667, 0.165, 0.0137], ["N", 0.3414, 0.5055, 0.0159], ["N", 0.5025, 0.8309, 0.014], ["N", 0.5006, 0.3304, 0.0134], ["N", 0.6708, 0.6663, 0.0139], ["N", 0.8357, 0.9954, 0.0138], ["N", 0.6733, 0.1667, 0.0136], ["N", 0.835, 0.4979, 0.0142], ["N", 0.002, 0.8323, 0.0133], ["N", 0.0038, 0.331, 0.0156], ["Ga", 0.168, 0.6671, 0.0565], ["Ga", 0.3338, 0.0003, 0.0567], ["Ga", 0.1664, 0.1652, 0.0569], ["Ga", 0.335, 0.502, 0.058], ["Ga", 0.5003, 0.8326, 0.0568], ["Ga", 0.4997, 0.3323, 0.0567], ["Ga", 0.6677, 0.6674, 0.0568], ["Ga", 0.8338, 0.9992, 0.0566], ["Ga", 0.6678, 0.1669, 0.0567], ["Ga", 0.8332, 0.4999, 0.057], ["Ga", 0.0001, 0.8334, 0.0564], ["Ga", 0.9996, 0.3328, 0.0578], ["N", 0.0, 0.5, 0.0711], ["N", 0.1667, 0.8333, 0.0711], ["N", 0.0, 0.0, 0.0711], ["N", 0.1667, 0.3333, 0.0711], ["N", 0.3333, 0.6667, 0.0711], ["N", 0.3333, 0.1667, 0.0711], ["N", 0.5, 0.5, 0.0711], ["N", 0.6667, 0.8333, 0.0711], ["N", 0.5, 0.0, 0.0711], ["N", 0.6667, 0.3333, 0.0711], ["N", 0.8333, 0.6667, 0.0711], ["N", 0.8333, 0.1667, 0.0711], ["Ga", 0.0, 0.5, 0.1141], ["Ga", 0.1667, 0.8333, 0.1141], ["Ga", 0.0, 0.0, 0.1141], ["Ga", 0.1667, 0.3333, 0.1141], ["Ga", 0.3333, 0.6667, 0.1141], ["Ga", 0.3333, 0.1667, 0.1141], ["Ga", 0.5, 0.5, 0.1141], ["Ga", 0.6667, 0.8333, 0.1141], ["Ga", 0.5, 0.0, 0.1141], ["Ga", 0.6667, 0.3333, 0.1141], ["Ga", 0.8333, 0.6667, 0.1141], ["Ga", 0.8333, 0.1667, 0.1141], ["N", 0.1667, 0.6667, 0.1281], ["N", 0.3333, 1.0, 0.1281], ["N", 0.1667, 0.1667, 0.1281], ["N", 0.3333, 0.5, 0.1281], ["N", 0.5, 0.8333, 0.1281], ["N", 0.5, 0.3333, 0.1281], ["N", 0.6667, 0.6667, 0.1281], ["N", 0.8333, 1.0, 0.1281], ["N", 0.6667, 0.1667, 0.1281], ["N", 0.8333, 0.5, 0.1281], ["N", 0.0, 0.8333, 0.1281], ["N", 1.0, 0.3333, 0.1281], ["Ga", 0.1667, 0.6667, 0.1711], ["Ga", 0.3333, 1.0, 0.1711], ["Ga", 0.1667, 0.1667, 0.1711], ["Ga", 0.3333, 0.5, 0.1711], ["Ga", 0.5, 0.8333, 0.1711], ["Ga", 0.5, 0.3333, 0.1711], ["Ga", 0.6667, 0.6667, 0.1711], ["Ga", 0.8333, 1.0, 0.1711], ["Ga", 0.6667, 0.1667, 0.1711], ["Ga", 0.8333, 0.5, 0.1711], ["Ga", 0.0, 0.8333, 0.1711], ["Ga", 1.0, 0.3333, 0.1711], ["N", 0.0, 0.5, 0.1852], ["N", 0.1667, 0.8333, 0.1852], ["N", 0.0, 0.0, 0.1852], ["N", 0.1667, 0.3333, 0.1852], ["N", 0.3333, 0.6667, 0.1852], ["N", 0.3333, 0.1667, 0.1852], ["N", 0.5, 0.5, 0.1852], ["N", 0.6667, 0.8333, 0.1852], ["N", 0.5, 0.0, 0.1852], ["N", 0.6667, 0.3333, 0.1852], ["N", 0.8333, 0.6667, 0.1852], ["N", 0.8333, 0.1667, 0.1852], ["Ga", 0.0, 0.5, 0.2281], ["Ga", 0.1667, 0.8333, 0.2281], ["Ga", 0.0, 0.0, 0.2281], ["Ga", 0.1667, 0.3333, 0.2281], ["Ga", 0.3333, 0.6667, 0.2281], ["Ga", 0.3333, 0.1667, 0.2281], ["Ga", 0.5, 0.5, 0.2281], ["Ga", 0.6667, 0.8333, 0.2281], ["Ga", 0.5, 0.0, 0.2281], ["Ga", 0.6667, 0.3333, 0.2281], ["Ga", 0.8333, 0.6667, 0.2281], ["Ga", 0.8333, 0.1667, 0.2281], ["N", 0.1667, 0.6667, 0.2422], ["N", 0.3333, 1.0, 0.2422], ["N", 0.1667, 0.1667, 0.2422], ["N", 0.3333, 0.5, 0.2422], ["N", 0.5, 0.8333, 0.2422], ["N", 0.5, 0.3333, 0.2422], ["N", 0.6667, 0.6667, 0.2422], ["N", 0.8333, 1.0, 0.2422], ["N", 0.6667, 0.1667, 0.2422], ["N", 0.8333, 0.5, 0.2422], ["N", 0.0, 0.8333, 0.2422], ["N", 1.0, 0.3333, 0.2422], ["H", 0.3333, 1.0, 0.2646], ["H", 0.1667, 0.1667, 0.2646], ["H", 0.3333, 0.5, 0.2646], ["H", 0.5, 0.8333, 0.2646], ["H", 0.6667, 0.6667, 0.2646], ["H", 0.6667, 0.1667, 0.2646], ["H", 0.8333, 0.5, 0.2646], ["H", 0.0, 0.8333, 0.2646], ["H", 1.0, 0.3333, 0.2646], ["O", 0.3076, 0.6783, 0.6578], ["Y", 0.3241, 0.8398, 0.8678], ["O", 0.6368, 0.8057, 0.6548], ["Y", 0.1071, 0.662, 0.684], ["O", 0.1498, 0.5108, 0.7085], ["Y", 0.3334, 0.9792, 0.6836], ["O", 0.5607, 0.7993, 0.8199], ["O", 0.3594, 0.3621, 0.7073], ["O", 0.5073, 0.301, 0.9005], ["O", 0.9986, 0.7972, 0.9066], ["O", 0.7825, 0.914, 0.7115], ["O", 0.6441, 0.4187, 0.7299], ["Y", 0.6463, 0.8355, 0.7492], ["O", 0.2369, 0.9159, 0.8304], ["O", 0.0067, 0.0124, 0.6567], ["O", 0.8205, 0.1993, 0.8503], ["Y", 0.9378, 0.0977, 0.8701], ["Y", 0.6876, 0.0092, 0.6824], ["O", 0.5055, 0.0547, 0.8353], ["O", 0.7844, 0.683, 0.6581], ["O", 0.6602, 0.3246, 0.9586], ["Y", 0.215, 0.6155, 0.751], ["O", 0.2488, 0.6667, 0.7994], ["O", 0.8416, 0.4816, 0.9089], ["O", 0.8771, 0.1681, 0.9603], ["Y", 0.6369, 0.2266, 0.8671], ["O", 0.6524, 0.1347, 0.9092], ["O", 0.751, 0.191, 0.713], ["Y", 0.0325, 0.4079, 0.8581], ["O", 0.71, 0.6554, 0.8967], ["O", 0.4809, 0.7993, 0.8855], ["O", 0.8363, 0.9396, 0.8375], ["O", 0.9864, 0.4892, 0.6559], ["Y", 0.326, 0.524, 0.6828], ["Y", 0.2204, 0.9658, 0.751], ["Y", 0.9483, 0.3206, 0.6867], ["O", 0.0099, 0.0011, 0.9565], ["O", 0.3341, 0.4564, 0.9135], ["Y", 0.0833, 0.697, 0.8131], ["O", 0.9876, 0.2941, 0.9016], ["Si", 0.6337, 0.6658, 0.668], ["Y", 0.5855, 0.9139, 0.926], ["O", 0.2538, 0.8068, 0.7233], ["O", 0.1591, 0.3084, 0.8458], ["O", 0.3152, 0.151, 0.9581], ["O", 0.1698, 0.3489, 0.6571], ["Y", 0.1721, 0.1811, 0.6847], ["O", 0.3689, 0.1969, 0.8388], ["Y", 0.8312, 0.827, 0.9311], ["Y", 0.4001, 0.6004, 0.8051], ["Y", 0.8759, 0.6284, 0.8723], ["O", 0.1429, 0.9968, 0.7101], ["O", 0.8302, 0.65, 0.9584], ["Y", 0.0172, 0.6482, 0.9374], ["O", 0.7338, 0.3964, 0.7851], ["O", 0.5074, 0.5186, 0.654], ["O", 0.3406, 0.9716, 0.9028], ["Si", 0.3728, 0.0674, 0.8214], ["O", 0.0388, 0.7858, 0.7739], ["O", 0.0998, 0.0705, 0.7781], ["O", 0.4925, 0.5023, 0.9602], ["O", 0.8389, 0.1562, 0.6547], ["Y", 0.6329, 0.7621, 0.863], ["O", 0.0298, 0.2095, 0.712], ["O", 0.6739, 0.3379, 0.6564], ["O", 0.817, 0.9785, 0.777], ["O", 0.1632, 0.8331, 0.9595], ["O", 0.5072, 0.9963, 0.6582], ["Y", 0.8444, 0.5911, 0.7478], ["O", 0.7784, 0.9434, 0.8998], ["Y", 0.6184, 0.1868, 0.7489], ["O", 0.1347, 0.1351, 0.8979], ["O", 0.147, 0.8388, 0.6568], ["Y", 0.2455, 0.2536, 0.8027], ["Y", 0.1712, 0.9855, 0.9249], ["O", 0.5812, 0.6434, 0.702], ["Y", 0.6425, 0.482, 0.9282], ["O", 0.8381, 0.2339, 0.7819], ["Si", 0.8804, 0.3931, 0.7886], ["Y", 0.0721, 0.2146, 0.9358], ["Y", 0.9089, 0.8695, 0.7969], ["Y", 0.6495, 0.5027, 0.8147], ["O", 0.6729, 0.8299, 0.9586], ["O", 0.7187, 0.6776, 0.7699], ["O", 0.4511, 0.4257, 0.7893], ["Y", 0.6952, 0.025, 0.8097], ["O", 0.8676, 0.6892, 0.8267], ["O", 0.4426, 0.1262, 0.719], ["O", 0.2158, 0.3754, 0.9644], ["O", 0.5835, 0.9872, 0.7657], ["O", 0.9438, 0.6792, 0.7084], ["Y", 0.3478, 0.3367, 0.8751], ["Si", 0.3527, 0.5039, 0.9474], ["Y", 0.4947, 0.4859, 0.7432], ["O", 0.9806, 0.5028, 0.7631], ["O", 0.5098, 0.9927, 0.961], ["Y", 0.9331, 0.8584, 0.6908], ["O", 0.4916, 0.5354, 0.8458], ["O", 0.4295, 0.6429, 0.7556], ["Y", 0.4839, 0.1419, 0.935], ["O", 0.1058, 0.6446, 0.8644], ["O", 0.1721, 0.3674, 0.7768], ["O", 0.3807, 0.1007, 0.7866], ["O", 0.9913, 0.4734, 0.9615], ["Y", 0.5354, 0.3242, 0.6876], ["O", 0.7103, 0.4302, 0.8521], ["Y", 0.9892, 0.1808, 0.757], ["O", 0.3566, 0.6474, 0.9575], ["O", 0.3462, 0.1669, 0.659], ["O", 0.9577, 0.4614, 0.8191], ["Y", 0.8338, 0.3021, 0.933]]}, "definitions": "The barrier for holes is the channel's valence edge less the insulator's, and that for electrons is the insulator's conduction edge less the channel's. By our own rule, the glass's valence edge passes over one filled level for every 20 anions, which in oxides usually puts it 0.2 to 0.7 eV under the highest, and with nitrogen can put it further. Its conduction edge passes over up to as many empty levels that are spread over fewer than ten atoms.", "run_times": ["r²SCAN and HSE06 on the channel's crystal (4 atoms): 11 s on 16 vCPUs (Intel Xeon).", "melt, quench and vibrations of the glass with PET-MAD, 6 runs (102 atoms): 940 to 2,115 s each on 4 vCPUs (AMD EPYC, Intel Xeon).", "r²SCAN relaxation of the glass in the DFT code, 6 runs (102 atoms): 167 to 469 s each on 16 vCPUs (AMD EPYC, Intel Xeon).", "levels of the glass in the DFT code, once with HSE06 and twice with dielectric-dependent PBE0, 6 runs (102 atoms): 212 to 444 s each on 16 vCPUs (AMD EPYC, Intel Xeon).", "melt and quench of the insulator on the channel with PET-MAD, 10 runs (279 atoms): 1,203 to 3,308 s each on 16 vCPUs (AMD EPYC).", "r²SCAN relaxation of the stack in the DFT code, 10 runs (369 atoms): 279 to 573 s each on 16 vCPUs (AMD EPYC, Intel Xeon)."]}